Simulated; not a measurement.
{"formula": "InNpVCl6", "space_group": "P-31c", "property": "relaxed structure and formation energy", "method": {"name": "r²SCAN+U (U = 1 eV on Np and 1 eV on V)", "program": "dft", "known_error": "On 18 oxides and halides of Np and Pu in our tests, each left out of the fit of its elements' energies, it missed measured formation enthalpies by 0.04 eV per atom on average, but, partly against estimated enthalpies, it put some halides 0.05 to 0.27 too low."}, "notes": ["A learned potential took the relaxation's first steps, and DFT finished it. No distortion of lower symmetry was looked for, except any that an order of spins or orbitals brings, so the crystal may be unstable against one.", "The values with spin–orbit coupling rest on a further run, with no atom moved and the spins started along c. All the others leave it out.", "The hull is built from a list of measured and predicted phases of these elements, in the same method. Most of those were relaxed by a learned potential and then loosely by DFT, which in a few left the potential's cell as it was.", "The energies of the metals with a U, and of O₂, F₂ and Cl₂, each have a shift that is fitted to measured formation enthalpies.", "In our tests on halides, partly against estimated enthalpies, the method favoured trivalent Np too much, by up to 0.25 eV per atom, which bears on the energy above the hull.", "The formation energy is relative to tetragonal In, Np's fitted energy, V's fitted energy and Cl₂'s fitted energy.", "Our list of phases has no other structure of this formula, so none was compared.", "The moments on neptunium are the spins alone, without the orbital moment, which opposes the spin and is usually as large or larger. The real moments on neptunium, and their order, may be quite different, or they may vanish.", "Neptunium has no stable isotope, so this crystal is radioactive.", "The formation energy isn't corrected for spin–orbit coupling.", "In our tests on five chlorides and bromides, the gap in r²SCAN with a U was up to 1.5 eV too narrow.", "r²SCAN+U can choose the wrong magnetic order, or give one to a crystal that really has none."], "caution": "Some of these results are doubtful; see the notes after them.", "values": {"formation_energy_eV_per_atom": -1.787, "energy_above_hull_meV_per_atom": 60, "band_gap_eV": 2.63, "gap_is_direct": true, "least_direct_gap_eV": 2.63, "density_g_per_cm3": 3.65, "volume_Å3_per_atom": 31.15, "magnetic_order": "antiferromagnetic", "kind_of_order_is_decided_in_this_method": false, "net_moment_μB_per_formula_unit": 0.0, "band_gap_with_spin_orbit_eV": 2.73, "dimensions_of_bonding": 3, "is_polar": false, "nearest_neighbours_Å": {"V–Cl": 2.51, "Np–Cl": 2.76, "In–Cl": 3.18}, "neighbours": {"In": "6 Cl at 3.18 Å [InCl₆ octahedron, angles 86 to 94°]", "Np": "6 Cl at 2.76 Å [NpCl₆ octahedron, angles 78 to 95°]", "V": "6 Cl at 2.51 Å [VCl₆ octahedron, angles 88 to 94°]", "Cl": "1 V at 2.51 Å, 1 Np at 2.76 Å and 1 In at 3.18 Å"}, "shortest_distances_of_other_pairs_Å": {"Np–V": 3.96}, "lowest_mixture_of_other_formulas": [{"formula": "NpCl3", "space_group": "P6_3/m", "share_of_atoms": 0.444, "formation_energy_eV_per_atom": -2.461, "structure_is_from": "the Materials Project"}, {"formula": "VCl2", "space_group": "P-3m1", "share_of_atoms": 0.333, "formation_energy_eV_per_atom": -1.615, "structure_is_from": "the Materials Project"}, {"formula": "InCl", "space_group": "P2_13", "share_of_atoms": 0.222, "formation_energy_eV_per_atom": -0.968, "structure_is_from": "the Materials Project"}], "energy_above_that_mixture_meV_per_atom": 60}, "structure": {"cell": {"a": 6.864, "c": 13.742}, "sites": [["In", "2b", 0, 0, 0], ["Np", "2c", "1/3", "2/3", 0.25], ["V", "2d", "2/3", "1/3", 0.25], ["Cl", "12i", 0.028, 0.3774, 0.6435]], "relaxed_in": "r²SCAN+U (U = 1 eV on Np and 1 eV on V)", "before_relaxation": {"source": "a calculated one from the Alexandria database", "space_group": "P-31c", "cell": {"a": 6.706, "c": 14.399}, "sites": [["In", "2b", 0, 0, 0], ["Np", "2c", "1/3", "2/3", 0.25], ["V", "2d", "2/3", "1/3", 0.25], ["Cl", "12i", 0.0292, 0.3765, 0.6461]]}}, "notes_on_the_results": {"notes": ["Through its 6 Cl, In shares corners with 6 Np and 6 V. Through its 6 Cl, Np shares edges with 3 V, and corners with 6 In. Through its 6 Cl, V shares edges with 3 Np, and corners with 6 In.", "The magnetic order is undecided, since the lowest states are too close to rank with confidence.", "The gap depends on the order: in r²SCAN+U and on the same k-points, another state, with a net moment of 1.0 μB per formula unit, has a gap that is 0.10 eV narrower.", "Occupations of the f and d shells' natural orbitals, out of 1 for each spin, with U = 1 eV on Np and 1 eV on V: Np, majority 1.00 × 2, 0.99 × 2, 0.05, 0.02 × 2 and minority 0.04, 0.03 × 2, 0.01 × 3, 0.00; V, majority 0.99 × 3, 0.15 × 2 and minority 0.12 × 2, 0.03 × 3. These 5f orbitals are found without spin–orbit coupling, which would mix them, so the real states are combinations of them.", "The electrons with a U may settle in several states, and this is the lowest that a search found in this cell.", "The band gap is direct, at a point near k = (0.33, 0.33, 0.01). The conduction bands are as low at M, to within 0.01 eV. Here k is in the reciprocal axes of the conventional cell."]}, "run_times": {"relaxation_and_ground_state": ["The learned potential PET-OMat, first guess at the structure, which DFT may not use (18 atoms): 8 s on 4 vCPUs (Intel Xeon).", "r²SCAN+U single point, 9 runs (18 atoms, spin-polarised): from 53 s (12 k-points, light settings) to 2.7 min (32 k-points) on 4 vCPUs (Intel Xeon), summing to 13 min.", "r²SCAN+U single point, 8 runs (36 atoms, 16 k-points, spin-polarised, light settings): 15 s to 1.9 min each on 16 vCPUs, summing to 10 min.", "r²SCAN+U search for the lowest filling of the orbitals, 2 runs (18 atoms, spin-polarised, light settings): 56 s (12 k-points) and 78 s (9 k-points) on 4 vCPUs (Intel Xeon).", "r²SCAN+U relaxation, 4 runs (18 atoms, spin-polarised): from 71 s to 5.7 min (both of those: 75 k-points, 6 steps) on 16 vCPUs, summing to 12 min.", "r²SCAN+U single point with band energies, 3 runs (18 atoms, spin-polarised): from 30 s (12 k-points, bands at 9 k-points) to 1.9 min (75 k-points, bands at 30 k-points) on 16 vCPUs (Intel Xeon), summing to 4.0 min.", "r²SCAN+U+SOC single point with band energies (18 atoms, 12 k-points, bands at 9 k-points): 2.3 min on 16 vCPUs (AMD EPYC).", "Together these used 8.6 vCPU-hours."]}}